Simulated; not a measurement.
{"formula": "NpAs", "space_group": "Pm-3m", "property": "orbital make-up of the electronic states", "method": {"name": "r²SCAN, with Löwdin's projections of the states", "program": "our DFT code", "known_error": "In our tests on 61 crystals, our DFT code and VASP agreed within 0.05 eV on a centre and 1 point on a share nine times in ten, but another choice of orbitals often changes a share by 10 to 60% of itself, and typically moves a centre by 0.1 eV, or by 0.3 for an early metal's d and 0.7 for a metal's p."}, "notes": ["Our DFT code projects the states on free atoms' orbitals, made orthogonal by Löwdin's method, and our own script averages over energy, so counts and shares are approximate.", "A shell's centre is the mean energy of the middle 80% of its filled states, over all its element's atoms, and its marks are the means around their 10% and 90% points. Its count includes its share of the bonds, so a formally empty shell has one too.", "Energies are from the Fermi level, and states are counted down to −12 eV, or −17 for Np 6d, As 4s and As 4p. A shell may have gaps between its marks, so its centre is a mean and needn't be a level. Weight in a distant band can pull a mark far out, and the centre too.", "In reality the 5f states of Np are much changed by spin–orbit coupling and by correlation, which are left out, so their figures are only a rough guide.", "Densities of states are of both spins, and are converged to about 5%, except beside narrow peaks and in dips. Those at the Fermi level are averaged over about 0.1 eV, so beside a steep edge they take in its tail.", "The rest of the states lies in shells that aren't named, such as most elements' outer s, or in no orbital, as between the atoms. Most metals' empty p shells aren't projected on, so their neighbours' counts and shares take in part of that weight.", "The d shell of Np is wide enough to take in part of the neighbours' states, so its weight in the filled states and at the Fermi level can be too high.", "The remaining notes are on the crystal's structure and ground state.", "A real form can lie above another if it is made at high pressure or temperature. DFT can also misrank two forms, as r²SCAN puts rutile above anatase, and hcp Co above bcc.", "A partly filled 5f shell has several states in r²SCAN, and a calculation can end in one that is up to 0.1 eV per atom above the lowest, with another gap and another ranking of the magnetic orders. In our tests, r²SCAN's volumes for metals with moments on uranium, plutonium or americium ran from 6% too small to 15% too large.", "The ground state's moments on neptunium are the spins alone, without the orbital moments that spin–orbit coupling brings. The real moments on neptunium, and their order, may be quite different, and in many such metals they vanish.", "DFT can miss strong correlation in the 5f bands of neptunium, so the real states at the Fermi level may be quite different.", "r²SCAN can give a metal moments that are too large, or that the real one lacks, and can choose the wrong order."], "values": {"filled_shells": {"Np 6d": {"electrons_per_atom": 2.3, "centre_eV": null, "lower_mark_eV": null, "upper_mark_eV": -0.6}, "Np 5f": {"electrons_per_atom": 4.1, "centre_eV": -1.38, "lower_mark_eV": -2.4, "upper_mark_eV": -0.6}, "As 4s": {"electrons_per_atom": 1.5, "centre_eV": -10.68, "lower_mark_eV": -11.3, "upper_mark_eV": -8.0}, "As 4p": {"electrons_per_atom": 3.5, "centre_eV": -2.74, "lower_mark_eV": -4.4, "upper_mark_eV": -0.8}}, "states_at_the_fermi_level_per_eV_per_atom": 0.89, "mean_states_per_eV_per_atom_in_ranges_from_the_fermi_level": {"−1.5 to 0 eV": 1.56, "−0.3 to 0 eV": 0.95, "0 to 0.3 eV": 0.77, "0 to 1.5 eV": 1.62}, "shares_at_the_fermi_level_percent": {"Np 5f": 42, "Np 6d": 32, "As 4p": 20, "As 4s": 2, "the rest": 3}, "states_at_the_fermi_level_per_eV_per_atom_of_its_element": {"Np 6d": 0.58, "Np 5f": 0.75, "As 4s": 0.029, "As 4p": 0.37}}, "structure": {"cell": {"a": 3.583}, "sites": [["Np", "1a", 0, 0, 0], ["As", "1b", 0.5, 0.5, 0.5]], "relaxed_in": "r²SCAN", "starting_structure": "a calculated one from the Materials Project"}, "ground_state": {"method": "r²SCAN", "program": "our DFT code", "energy_above_hull_meV_per_atom": 357, "magnetic_order": "ferromagnetic"}, "notes_on_the_results": {"notes": ["Part of Np 6d lies far down, among the s bands, which pull its lower mark down to −9.9 eV, and can pull its centre too, which comes out at −3.26 eV, so neither is given as a value.", "Within 1.5 eV of the Fermi level the density of states, per eV and atom and averaged over about 0.1 eV, is highest (4.98) at −1.30 eV. It stays above half of that from −1.43 to −1.12 eV. Within 1.5 eV of the Fermi level it is lowest (0.42) at −0.65 eV.", "The remaining notes are on the crystal's structure and ground state.", "The crystal lies 357 meV per atom above another structure of this formula, a measured one (COD 1540223) in space group Fm-3m."]}, "run_times": {"this_property": ["Our DFT code, r²SCAN single point with density of states (2 atoms, 10×10×10 k-mesh, 18×18×18 k-mesh for the density of states, spin-polarised): 22 s on 4 vCPUs (AMD EPYC)."]}}